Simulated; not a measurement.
{"material": "amorphous Ti₀.₉Al₀.₁O₁.₉₅ on monolayer MoS₂", "family": "amorphous insulators on monolayer channels", "design": {"channel": "MoS2", "host": "Ti", "guest": "Al", "share": 0.1, "nitrogen": 0}, "what": "one periodic stack of amorphous Ti₀.₉Al₀.₁O₁.₉₅ and monolayer MoS₂, with two interfaces", "formula": "Al4Mo12Ti36H8O82S24", "method": "A stack is periodic, with one perfect trigonal prismatic sheet of 12 formula units between the two faces of a film of the insulator. The film was melted and quenched alone by the learned potential PET-MAD, with every mass set to 25 u, and four hydrogens on each face, which extra anions balance (two H₂O in an oxide). Restraints kept it within 21 Å, the anions apart, and each hydrogen on an anion near its face. That potential, with D3's dispersion, laid the sheet on the film and set the stack's height. Then r²SCAN+rVV10 relaxed its atoms for up to about eight steps at Γ, and r²SCAN at one other k-point lined up the sheet and the film's middle by the potentials at their atoms. The insulator's edges are medians over 6 cells of the glass alone, which PET-MAD quenched and r²SCAN relaxed. They are from PBE0 with 1/ε∞ of exact exchange, in one snapshot of PET-MAD's zero-point and 300 K vibrations. The sheet is cut from the 2H crystal, as r²SCAN+rVV10 relaxes that. Its edges are the free sheet's in HSE06, each moved as spin–orbit coupling moves r²SCAN's. The code is our DFT code, but for the crystal, the spin–orbit shifts and the glass's ε∞, which are VASP's.", "check_against_measurements": {"summary": "This method failed its check, against 20 barriers for holes by photoemission on MoS₂ and WS₂ of one or more layers. A change of insulator was 1.31 eV off (root mean square), where 0.5 was allowed and predicting no change gives 1.28. The values were 1.0 eV off, and the worst, one each of TiO₂ and ZnO, 2.5 eV. Three changes of channel on silica were 0.95 eV off, against 0.57. Six conduction edges by internal photoemission were from 0.4 eV too low to 1.4 eV too high. These figures are from before hydrogen was tethered to the anions in the melt. The channel's gap, which the barrier for electrons subtracts, is unchecked, as are the density, the permittivity and the bonds.", "properties": {}}, "caveats": ["The barriers rest on the dipoles of the film's faces, which the potential and the assumed amount of hydrogen set, and the standard errors leave that out. The potential feels no long-range field, and nothing keeps a film unpolarised. So a stack's barriers are for the film's middle, between faces whose own can differ by 2 eV. An insulator that is grown on a sheet may meet it quite differently, and its screening of the sheet's gap isn't included.", "A stack has a gap if r²SCAN gives it over 0.3 eV at its one k-point. The others are averaged in, and the mean is unsound if they are the majority.", "By our own rule, a cell is partly crystallised if its cations' strongest Bragg peak is over half a perfect crystal's. Glassy ones have 0.15 to 0.4 of it, and some lie between.", "The hybrid's gaps of these glasses can miss those of real films by about 2 eV either way. Silica's is 9.9 eV against a measured 8.9 (Afanas'ev and Stesmans, 2000).", "The quick quench leaves defects in some films, such as molecules of water, or silicon with under four anions."], "against_photoemission": "This very pair wasn't compared. In the check's TiO₂ on monolayer MoS₂, the barrier for holes is within 0.1 eV of one group's measured value. In the check's TiO₂ on multilayer MoS₂, the barrier for holes is 2.49 eV above one group's measured value. Those two groups' measurements conflict by about 2.5 eV, once the calculated change with thickness is allowed for. This design may miss by another amount.", "this_stack": {"electron_barrier_ev": 0.521, "hole_barrier_ev": 2.142, "r2scan_gap_at_one_k_point_ev": 1.702}, "mean_of_all_stacks": {"electron_barrier_ev": 0.378, "hole_barrier_ev": 2.288, "percent_with_a_gap": 100.0}, "partly_crystallised": false, "strongest_bragg_peak_of_the_cations": 0.208, "closest_pair_across_without_hydrogen": {"atoms": "S–O", "angstrom": 3.0}, "hydrogens_on_no_anion": 0, "quench_ps": 14.1, "structure_from_learned_potential": {"lattice_angstrom": [[11.0, 0.0, 0.0], [-5.5, 9.526, 0.0], [0.0, 0.0, 25.275]], "sites_fractional": [["Mo", 0.1645, 0.6656, 0.0662], ["S", 0.8309, 0.3327, 0.0047], ["S", 0.8313, 0.3319, 0.1275], ["Mo", 0.3313, 0.9993, 0.0665], ["S", 0.9975, 0.6655, 0.0051], ["S", 0.9976, 0.6653, 0.128], ["Mo", 0.1655, 0.1669, 0.0656], ["S", 0.8312, 0.8316, 0.0049], ["S", 0.831, 0.8329, 0.1279], ["Mo", 0.332, 0.4988, 0.066], ["S", 0.9983, 0.1659, 0.0041], ["S", 0.0005, 0.1672, 0.1267], ["Mo", 0.4977, 0.8317, 0.0659], ["S", 0.1654, 0.4995, 0.0045], ["S", 0.165, 0.4987, 0.1275], ["Mo", 0.4976, 0.3325, 0.0661], ["S", 0.163, 0.998, 0.0055], ["S", 0.1642, 1.0, 0.1276], ["Mo", 0.6645, 0.6655, 0.0664], ["S", 0.3324, 0.3332, 0.0044], ["S", 0.3312, 0.3326, 0.1275], ["Mo", 0.8317, 0.9992, 0.066], ["S", 0.4987, 0.6656, 0.0047], ["S", 0.4978, 0.6659, 0.1275], ["Mo", 0.6638, 0.1654, 0.0661], ["S", 0.3315, 0.8329, 0.005], ["S", 0.3317, 0.8326, 0.1277], ["Mo", 0.8309, 0.4991, 0.0664], ["S", 0.4975, 0.166, 0.0047], ["S", 0.4981, 0.1666, 0.1279], ["Mo", 0.997, 0.8314, 0.0666], ["S", 0.6648, 0.4993, 0.0049], ["S", 0.6642, 0.4989, 0.1278], ["Mo", 0.9984, 0.3322, 0.0658], ["S", 0.6643, 0.999, 0.0044], ["S", 0.6629, 0.9984, 0.1271], ["O", 0.4627, 0.0461, 0.7403], ["O", 0.6588, 0.2359, 0.605], ["Ti", 0.3906, 0.4024, 0.5169], ["O", 0.2841, 0.9356, 0.4277], ["Ti", 0.4624, 0.0828, 0.3042], ["Ti", 0.9073, 0.2198, 0.759], ["O", 0.8603, 0.0339, 0.512], ["O", 0.4511, 0.237, 0.6748], ["Ti", 0.3536, 0.0349, 0.6872], ["O", 0.0537, 0.977, 0.4733], ["Ti", 0.7932, 0.9065, 0.7467], ["O", 0.4392, 0.546, 0.3034], ["Ti", 0.8458, 0.316, 0.638], ["O", 0.7518, 0.9424, 0.4086], ["O", 0.4721, 0.7263, 0.3763], ["Ti", 0.5514, 0.3275, 0.4067], ["O", 0.6422, 0.9429, 0.5999], ["O", 0.1143, 0.5894, 0.525], ["O", 0.1719, 0.0568, 0.3666], ["O", 0.4211, 0.8778, 0.825], ["O", 0.3733, 0.4766, 0.7145], ["O", 0.1514, 0.126, 0.8496], ["O", 0.6802, 0.7541, 0.6947], ["Ti", 0.635, 0.6603, 0.475], ["O", 0.8459, 0.4535, 0.5103], ["O", 0.1563, 0.2147, 0.6737], ["O", 0.7472, 0.4506, 0.4104], ["O", 0.8802, 0.005, 0.6727], ["O", 0.0069, 0.4346, 0.4], ["O", 0.7586, 0.1893, 0.4411], ["Ti", 0.4875, 0.66, 0.6879], ["O", 0.9383, 0.0663, 0.7791], ["Ti", 0.2636, 0.6111, 0.5705], ["O", 0.8771, 0.1991, 0.5963], ["O", 0.8702, 0.8054, 0.7715], ["Ti", 0.1724, 0.5103, 0.4576], ["O", 0.4885, 0.2233, 0.4658], ["Al", 0.5653, 0.767, 0.5652], ["O", 0.4231, 0.3495, 0.3625], ["Ti", 0.1483, 0.1658, 0.7816], ["Ti", 0.2649, 0.2036, 0.3258], ["O", 0.299, 0.9984, 0.8948], ["Al", 0.1227, 0.931, 0.4165], ["Ti", 0.8378, 0.0204, 0.6013], ["Ti", 0.9537, 0.5802, 0.5567], ["O", 0.4023, 0.7733, 0.5491], ["Ti", 0.0325, 0.2937, 0.3583], ["O", 0.2052, 0.0013, 0.631], ["O", 0.4899, 0.4608, 0.4537], ["O", 0.1956, 0.716, 0.6153], ["O", 0.9528, 0.6077, 0.7338], ["O", 0.7219, 0.054, 0.7451], ["Ti", 0.2297, 0.8882, 0.5862], ["O", 0.5376, 0.1919, 0.3637], ["O", 0.419, 0.9842, 0.6288], ["Ti", 0.0366, 0.1779, 0.4804], ["O", 0.1272, 0.0098, 0.7319], ["O", 0.991, 0.76, 0.3983], ["O", 0.2933, 0.5111, 0.5117], ["Ti", 0.1052, 0.6475, 0.6828], ["O", 0.1097, 0.3119, 0.7692], ["O", 0.5852, 0.0538, 0.5185], ["O", 0.2544, 0.4547, 0.4026], ["O", 0.939, 0.7893, 0.6665], ["O", 0.4559, 0.7922, 0.7182], ["O", 0.9654, 0.4987, 0.6226], ["O", 0.1973, 0.8283, 0.7075], ["Ti", 0.4742, 0.3731, 0.7263], ["O", 0.7585, 0.8025, 0.5857], ["Ti", 0.94, 0.8794, 0.5272], ["O", 0.2182, 0.2505, 0.5023], ["O", 0.0185, 0.1724, 0.4097], ["O", 0.6472, 0.6426, 0.3945], ["O", 0.8443, 0.1066, 0.2189], ["O", 0.5171, 0.9531, 0.4304], ["O", 0.5947, 0.5074, 0.665], ["O", 0.6097, 0.1237, 0.265], ["Ti", 0.3663, 0.8267, 0.3912], ["O", 0.6167, 0.8137, 0.4942], ["Ti", 0.5302, 0.9316, 0.7651], ["O", 0.3472, 0.1449, 0.2771], ["O", 0.814, 0.7194, 0.4898], ["O", 0.8562, 0.5605, 0.3134], ["Ti", 0.0643, 0.0322, 0.6604], ["O", 0.8472, 0.3289, 0.7917], ["Ti", 0.6953, 0.0023, 0.4664], ["O", 0.153, 0.2774, 0.3115], ["Ti", 0.2596, 0.8426, 0.856], ["O", 0.743, 0.3531, 0.6911], ["O", 0.014, 0.3337, 0.4867], ["O", 0.2308, 0.6766, 0.4266], ["Al", 0.5713, 0.0536, 0.5874], ["O", 0.4655, 0.336, 0.5693], ["O", 0.1809, 0.562, 0.7128], ["O", 0.193, 0.6847, 0.896], ["Ti", 0.7923, 0.4364, 0.753], ["O", 0.3658, 0.8963, 0.3261], ["O", 0.1988, 0.4535, 0.6216], ["Ti", 0.4365, 0.0413, 0.4748], ["O", 0.6319, 0.4389, 0.7689], ["Ti", 0.8593, 0.3688, 0.4474], ["O", 0.6436, 0.8404, 0.7976], ["O", 0.9558, 0.2992, 0.6922], ["O", 0.4555, 0.6596, 0.6205], ["O", 0.3173, 0.9912, 0.531], ["O", 0.7683, 0.545, 0.5961], ["O", 0.8082, 0.7761, 0.3252], ["Ti", 0.6706, 0.8246, 0.355], ["O", 0.8769, 0.2243, 0.3217], ["Ti", 0.1741, 0.3919, 0.6869], ["O", 0.3402, 0.2544, 0.7694], ["Ti", 0.7675, 0.6883, 0.6396], ["O", 0.1187, 0.817, 0.8117], ["O", 0.0329, 0.7857, 0.5554], ["Al", 0.7552, 0.1012, 0.2761], ["O", 0.0077, 0.0177, 0.5856], ["Ti", 0.8285, 0.6391, 0.3714], ["Ti", 0.4313, 0.5303, 0.3757], ["Ti", 0.0326, 0.8121, 0.7509], ["O", 0.6787, 0.9287, 0.3019], ["Ti", 0.5935, 0.3722, 0.618], ["O", 0.5436, 0.5917, 0.5385], ["H", 0.8705, 0.8248, 0.2963], ["H", 0.4172, 0.6119, 0.2873], ["H", 0.8665, 0.4786, 0.3159], ["H", 0.8384, 0.0196, 0.2093], ["H", 0.2625, 0.9991, 0.9296], ["H", 0.6082, 0.754, 0.8168], ["H", 0.1454, 0.5903, 0.8826], ["H", 0.2178, 0.1003, 0.8641]]}, "structure_after_r2scan": {"lattice_angstrom": [[11.0, 0.0, 0.0], [-5.5, 9.526, 0.0], [0.0, 0.0, 25.275]], "sites_fractional": [["Mo", 0.1787, 0.6968, 0.0711], ["S", 0.8456, 0.3621, 0.0094], ["S", 0.8457, 0.3621, 0.1331], ["Mo", 0.3468, 0.0294, 0.0718], ["S", 0.012, 0.6961, 0.0094], ["S", 0.0118, 0.6955, 0.1331], ["Mo", 0.1787, 0.1961, 0.071], ["S", 0.8452, 0.8618, 0.0097], ["S", 0.8456, 0.8626, 0.1326], ["Mo", 0.3458, 0.5291, 0.0711], ["S", 0.0125, 0.1967, 0.009], ["S", 0.0134, 0.1969, 0.1327], ["Mo", 0.5125, 0.8625, 0.0711], ["S", 0.1792, 0.5298, 0.0096], ["S", 0.1794, 0.5299, 0.1328], ["Mo", 0.5116, 0.3622, 0.0714], ["S", 0.1798, 0.0288, 0.0102], ["S", 0.1792, 0.0297, 0.1332], ["Mo", 0.6785, 0.695, 0.0714], ["S", 0.3456, 0.3624, 0.0093], ["S", 0.3447, 0.3621, 0.1331], ["Mo", 0.8464, 0.0302, 0.071], ["S", 0.5127, 0.6956, 0.0093], ["S", 0.5118, 0.6956, 0.133], ["Mo", 0.6786, 0.1959, 0.0713], ["S", 0.3464, 0.8634, 0.0097], ["S", 0.3461, 0.8621, 0.1334], ["Mo", 0.8456, 0.5288, 0.0711], ["S", 0.512, 0.1958, 0.0096], ["S", 0.5128, 0.1965, 0.1335], ["Mo", 0.0124, 0.8623, 0.0714], ["S", 0.6785, 0.5287, 0.0095], ["S", 0.6789, 0.5282, 0.1331], ["Mo", 0.0127, 0.3626, 0.0711], ["S", 0.6791, 0.0297, 0.0093], ["S", 0.6788, 0.0291, 0.1325], ["O", 0.4605, 0.0396, 0.7374], ["O", 0.6564, 0.2293, 0.603], ["Ti", 0.3836, 0.3944, 0.5153], ["O", 0.2804, 0.9277, 0.4253], ["Ti", 0.4635, 0.0694, 0.3001], ["Ti", 0.9041, 0.2128, 0.7571], ["O", 0.8576, 0.0245, 0.5099], ["O", 0.4489, 0.23, 0.6715], ["Ti", 0.3508, 0.0296, 0.6848], ["O", 0.0509, 0.9661, 0.4703], ["Ti", 0.7878, 0.8979, 0.7449], ["O", 0.4787, 0.581, 0.3077], ["Ti", 0.8435, 0.3093, 0.636], ["O", 0.7396, 0.9189, 0.4068], ["O", 0.4642, 0.7071, 0.3886], ["Ti", 0.5479, 0.3155, 0.4014], ["O", 0.638, 0.9369, 0.5979], ["O", 0.1086, 0.5817, 0.5232], ["O", 0.165, 0.0442, 0.363], ["O", 0.4191, 0.8798, 0.8261], ["O", 0.3709, 0.4681, 0.7114], ["O", 0.149, 0.1262, 0.8475], ["O", 0.6719, 0.7446, 0.6938], ["Ti", 0.6278, 0.655, 0.4732], ["O", 0.8395, 0.4427, 0.5075], ["O", 0.1505, 0.2047, 0.672], ["O", 0.7435, 0.4385, 0.4066], ["O", 0.8742, 0.9962, 0.6705], ["O", 0.0001, 0.4227, 0.3981], ["O", 0.7561, 0.1771, 0.4379], ["Ti", 0.4801, 0.6556, 0.6878], ["O", 0.9355, 0.0588, 0.7755], ["Ti", 0.2582, 0.6024, 0.5688], ["O", 0.8741, 0.1919, 0.5944], ["O", 0.8659, 0.7975, 0.7695], ["Ti", 0.1619, 0.502, 0.4563], ["O", 0.4866, 0.2177, 0.462], ["Al", 0.5599, 0.7603, 0.5646], ["O", 0.4168, 0.3382, 0.3594], ["Ti", 0.1448, 0.159, 0.7791], ["Ti", 0.2617, 0.1907, 0.3223], ["O", 0.2905, 0.0048, 0.8933], ["Al", 0.117, 0.9194, 0.4132], ["Ti", 0.8336, 0.0123, 0.5989], ["Ti", 0.9454, 0.5715, 0.554], ["O", 0.3959, 0.7651, 0.5474], ["Ti", 0.0326, 0.2854, 0.3562], ["O", 0.2007, 0.9929, 0.6294], ["O", 0.4775, 0.4549, 0.4511], ["O", 0.1922, 0.7088, 0.6136], ["O", 0.9501, 0.6011, 0.7325], ["O", 0.7174, 0.0465, 0.7441], ["Ti", 0.2266, 0.8804, 0.5842], ["O", 0.536, 0.1788, 0.3603], ["O", 0.4149, 0.9772, 0.626], ["Ti", 0.0315, 0.1709, 0.4785], ["O", 0.1221, 0.0005, 0.73], ["O", 0.9863, 0.748, 0.3951], ["O", 0.2847, 0.5023, 0.5094], ["Ti", 0.1012, 0.6402, 0.6809], ["O", 0.1072, 0.3052, 0.7667], ["O", 0.5802, 0.0479, 0.5162], ["O", 0.2433, 0.4427, 0.4004], ["O", 0.9335, 0.7813, 0.6647], ["O", 0.4473, 0.7849, 0.7194], ["O", 0.962, 0.4918, 0.6198], ["O", 0.1926, 0.8205, 0.7053], ["Ti", 0.4717, 0.3652, 0.7233], ["O", 0.7502, 0.7931, 0.5847], ["Ti", 0.9369, 0.8715, 0.524], ["O", 0.2126, 0.2415, 0.5015], ["O", 0.0158, 0.1638, 0.4077], ["O", 0.649, 0.6265, 0.3945], ["O", 0.8512, 0.0545, 0.2307], ["O", 0.5118, 0.9446, 0.4291], ["O", 0.5951, 0.4988, 0.663], ["O", 0.6134, 0.1132, 0.2617], ["Ti", 0.3596, 0.816, 0.3908], ["O", 0.6123, 0.8083, 0.4949], ["Ti", 0.526, 0.9266, 0.7654], ["O", 0.3497, 0.135, 0.2747], ["O", 0.8062, 0.7107, 0.489], ["O", 0.8372, 0.5447, 0.3089], ["Ti", 0.0582, 0.021, 0.6586], ["O", 0.8424, 0.321, 0.7894], ["Ti", 0.6902, 0.991, 0.4625], ["O", 0.1608, 0.278, 0.3098], ["Ti", 0.2582, 0.8462, 0.8576], ["O", 0.7423, 0.3482, 0.689], ["O", 0.0082, 0.3243, 0.4853], ["O", 0.2171, 0.6667, 0.4242], ["Al", 0.568, 0.0474, 0.5849], ["O", 0.4633, 0.3285, 0.5663], ["O", 0.1793, 0.5545, 0.7095], ["O", 0.1857, 0.6923, 0.8983], ["Ti", 0.7894, 0.4297, 0.7514], ["O", 0.3659, 0.8847, 0.325], ["O", 0.1956, 0.4424, 0.6187], ["Ti", 0.4323, 0.0348, 0.4727], ["O", 0.6277, 0.4303, 0.7666], ["Ti", 0.8507, 0.3584, 0.4437], ["O", 0.6405, 0.8339, 0.7969], ["O", 0.9532, 0.2909, 0.6902], ["O", 0.4499, 0.6547, 0.6198], ["O", 0.3116, 0.9841, 0.5286], ["O", 0.765, 0.539, 0.593], ["O", 0.8041, 0.7719, 0.3234], ["Ti", 0.6524, 0.7976, 0.3526], ["O", 0.8749, 0.2088, 0.3205], ["Ti", 0.1705, 0.3826, 0.6843], ["O", 0.3357, 0.2419, 0.765], ["Ti", 0.7617, 0.68, 0.6377], ["O", 0.1188, 0.8153, 0.8107], ["O", 0.0288, 0.7775, 0.5533], ["Al", 0.7505, 0.0787, 0.2775], ["O", 0.0013, 0.0053, 0.584], ["Ti", 0.8225, 0.6305, 0.3677], ["Ti", 0.4226, 0.5168, 0.3783], ["Ti", 0.0297, 0.8044, 0.7503], ["O", 0.648, 0.9096, 0.3057], ["Ti", 0.5911, 0.3646, 0.615], ["O", 0.5357, 0.5837, 0.5368], ["H", 0.8631, 0.8263, 0.2945], ["H", 0.4281, 0.6141, 0.286], ["H", 0.8521, 0.4653, 0.3091], ["H", 0.8099, 0.9655, 0.2131], ["H", 0.2618, 0.0063, 0.9296], ["H", 0.6119, 0.7502, 0.8174], ["H", 0.204, 0.6182, 0.9068], ["H", 0.2113, 0.0973, 0.8641]]}, "definitions": "The barrier for holes is the channel's valence edge less the insulator's, and that for electrons is the insulator's conduction edge less the channel's. By our own rule, the glass's valence edge passes over one filled level for every 20 anions, which in oxides usually puts it 0.2 to 0.7 eV under the highest, and with nitrogen can put it further. Its conduction edge passes over up to as many empty levels that are spread over fewer than ten atoms.", "run_times": ["r²SCAN and HSE06 on the channel in our DFT code, 2 runs (3 to 12 atoms): 8 to 30 s each on 16 vCPUs (AMD EPYC, Intel Xeon).", "melt, quench and vibrations of the glass with PET-MAD, 6 runs (106 atoms): 2,330 to 3,290 s each on 4 vCPUs (AMD EPYC).", "r²SCAN relaxation of the glass in our DFT code, 6 runs (106 atoms): 191 to 702 s each on 16 vCPUs (AMD EPYC, Intel Xeon).", "levels of the glass in our DFT code, once with HSE06 and twice with dielectric-dependent PBE0, 6 runs (106 atoms): 245 to 395 s each on 16 vCPUs (AMD EPYC).", "melt and quench of the film with PET-MAD, 16 runs (130 atoms): 1,498 to 1,637 s each on 4 vCPUs (AMD EPYC).", "relaxation of the sheet on the film with PET-MAD and D3, 16 runs (166 atoms): 417 to 901 s each on 4 vCPUs (AMD EPYC).", "r²SCAN+rVV10 relaxation of the stack in our DFT code, 16 runs (166 atoms): 62 to 197 s each on 16 vCPUs (AMD EPYC, Intel Xeon)."]}